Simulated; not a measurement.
{"formula": "Cs2TlSn2Br7", "space_group": "I4/mmm", "property": "band gap", "method": {"name": "HSE06, without phonons or spin–orbit coupling, but for the values that name the coupling", "program": "dft", "known_error": "In our tests on ten halides of Tl or Pb, HSE06 without spin–orbit coupling missed the measured gap by 0.3 eV on average, either way."}, "notes": ["The change that spin–orbit coupling makes to the gap is from HSE06 made self-consistent with it.", "If this is a halide perovskite, its gap with the coupling is far too narrow: in our tests by 0.5 eV with germanium, and in static cubic cells by 1.1 to 2.1 with tin and 1.5 with lead.", "Coordinates of k are in the reciprocal axes of the conventional cell."], "structure": {"cell": {"a": 5.726, "c": 28.973}, "sites": [["Cs", "4e", 0, 0, 0.1776], ["Tl", "2a", 0, 0, 0], ["Sn", "4e", 0, 0, 0.4005], ["Br", "2b", 0, 0, 0.5], ["Br", "4e", 0, 0, 0.2998], ["Br", "8g", 0, 0.5, 0.0908]], "relaxed_in": "r²SCAN+rVV10", "starting_structure": "a calculated one from the Alexandria database"}, "values": {"band_gap_eV": 1.44, "gap_type": "direct", "valence_top_at": "zone-boundary point k = (0.5, 0.5, 0)", "conduction_bottom_at": "zone-boundary point k = (0.5, 0.5, 0)", "least_direct_gap_eV": 1.44, "band_gap_with_spin_orbit_eV": 1.21, "least_direct_gap_with_spin_orbit_eV": 1.21}, "ground_state": {"method": "r²SCAN+rVV10", "program": "dft", "energy_above_hull_meV_per_atom": 60, "band_gap_eV": 1.15, "band_gap_with_spin_orbit_eV": 0.94, "magnetic_order": "none"}, "notes_on_the_results": {"notes": ["The valence bands are as high at the zone-boundary point k = (0.5, 0.5, 0.5), to within 0.01 eV."]}, "run_times": {"this_property": ["HSE06 single point with band energies, 2 runs (12 atoms): 13 s (9 k-points, bands at 2 k-points) and 26 s (49 k-points, bands at 3 k-points) on 16 vCPUs (Intel Xeon).", "HSE06+SOC single point with band energies (12 atoms, 9 k-points, bands at 2 k-points): 70 s on 16 vCPUs (AMD EPYC).", "Together these used 29 vCPU-minutes."]}}